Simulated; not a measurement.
{"formula": "YbBr3", "space_group": "C2/m", "property": "magnetic ordering temperature, exchange couplings and magnons", "method": {"name": "r²SCAN+rVV10 fit to collinear orders' energies, with a classical Monte Carlo", "program": "The DFT code and UppASD 6.0.2", "known_error": "Our tests had too few crystals with such spins to give its error."}, "notes": ["These values belong to the calculated collinear order, which may well not be the real one, and another order would have others.", "The couplings are from the energies of collinear orders, with the relaxed crystal held. 22 runs were made, in cells of up to 32 atoms. The k-meshes have 20 to 80 points.", "The Curie–Weiss temperature is much rougher than an ordering temperature, and can have the wrong sign where couplings compete.", "With the same couplings, quantum spins S would have mean-field and Curie–Weiss temperatures (S + 1)/S times as large as these classical ones.", "The remaining notes are on the crystal's structure and ground state.", "r²SCAN binds trivalent Yb too weakly, by about 0.6 eV for each Yb atom beyond its usual error, and divalent YbCl₂ by 0.4, in our tests against measurement. It also puts Yb's filled 4f levels too high, which narrows the gap of a compound of divalent Yb or closes it.", "The ground state's two gaps alone don't show whether spin–orbit coupling has inverted the bands.", "Beside the open 4f shell of trivalent Ce, Eu or Yb, the gap in r²SCAN+rVV10 usually opens at the 4f levels, and was 4 to 8 times too narrow in our tests on five oxides.", "With spin–orbit coupling a gap in r²SCAN+rVV10 is usually too narrow, unless the bands are inverted, so it needn't be nearer the real one than the gap without.", "r²SCAN+rVV10 can choose the wrong magnetic order, or give one to a crystal that really has none."], "caution": "The crystal's structure or ground state is in some doubt; see the notes after the results.", "values": {"neel_temperature_K": null}, "structure": {"cell": {"a": 7.006, "b": 12.118, "c": 6.613, "beta": 110.62}, "sites": [["Yb", "4g", 0, 0.1662, 0], ["Br", "4i", 0.2364, 0, 0.2511], ["Br", "8j", 0.247, 0.1715, 0.7543]], "relaxed_in": "r²SCAN+rVV10", "starting_structure": "a guess, made by putting other elements into another crystal's structure, and relaxing or resizing it with learned potentials"}, "ground_state": {"method": "r²SCAN+rVV10", "program": "dft", "energy_above_hull_meV_per_atom": 0, "magnetic_order": "antiferromagnetic", "kind_of_order_is_decided_in_this_method": false}, "notes_on_the_results": {"notes": ["Because of the f moments of Yb, none of the figures below is given as a value.", "They are fitted to E = −Σ J e·e over pairs of unit vectors, so a positive J favours parallel spins. There are 10 couplings, out to 8.1 Å, which take in those of longer bonds. Of the couplings, 3 are too small to tell from none, and taken as none. The fit misses the energies by 0.13 meV per spin, where those energies span 10 meV per spin. With only 7 of the couplings it misses by 0.31, so the others may be standing in for something else, and the results are rough. The spins are Yb 1.0 μB, by the orders' net moments. Spin–orbit coupling is left out, and the functional describes the f moments of Yb badly, so what follows may be far from the truth.", "The chief couplings in meV, each with the first atom's number of such neighbours and how their spins lie: Yb–Yb −2.80 (1 at 4.03 Å, opposed), −3.14 (2 at 4.05 Å, opposed), −0.41 (2 at 6.62 Å, opposed), −0.19 (2 at 6.62 Å, parallel), −0.10 (4 at 7.00 Å, parallel), −0.28 (2 at 7.75 Å, parallel), −0.23 (2 at 7.75 Å, opposed).", "All of one atom's couplings add up to: Yb +9.05 meV. In such a sum each counts as positive where it favours this order. In the model, parallel spins lie 10 meV per spin above this order, with the structure held.", "In the model this order is stable against every small turn, so no spiral, canting or other order lies lower.", "In a classical Monte Carlo (UppASD) it orders at 18 K, against 35 K in mean field. The Curie–Weiss temperature is −45 K for these classical spins.", "Magnons, by UppASD's linear spin-wave theory without anisotropy: their band is 19 meV wide, and long waves travel at 8.1 km/s in the fastest direction and 3.2 in the slowest.", "The remaining notes are on the crystal's structure and ground state.", "The magnetic order is undecided, since the states that were compared may fill their orbitals differently."]}, "run_times": {"this_property": ["r²SCAN+rVV10 single point, 2 runs (8 atoms, 80 k-points, spin-polarised): 33 to 34 s each on 4 vCPUs (Intel Xeon).", "r²SCAN+rVV10 single point, 20 runs (spin-polarised): from 9 s (16 atoms, 45 k-points) to 42 s (32 atoms, 24 k-points) on 16 vCPUs, summing to 6.7 min.", "UppASD, classical Heisenberg Monte Carlo temperature scan with the model's ground state and spin waves (2 spins and 15 couplings per cell, supercells of some thousands of spins): 19 s on 16 vCPUs (AMD EPYC).", "Together these used 1.9 vCPU-hours."]}}